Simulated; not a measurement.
{"formula": "LiHf2N3", "space_group": "Cmcm", "property": "spin–orbit splittings at the band edges", "method": {"name": "r²SCAN with spin–orbit coupling", "program": "dft", "known_error": "In our tests on 11 semiconductors with no atom heavier than tellurium, r²SCAN's split-off energies were typically 5% under the measured ones (in Carrier and Wei, arXiv:cond-mat/0403409), while its gaps are usually too narrow, and its spin splittings have had only one test against measurement (Sakano et al., arXiv:1205.3005)."}, "notes": ["The bands, and so the gap, were made self-consistent with spin–orbit coupling, with no atom moved.", "The crystal has an inversion, which with time reversal keeps every level twofold, so no band's spins are split."], "caution": "The crystal's structure or ground state is in some doubt; see the notes after the results.", "values": {"r²SCAN_gap_without_the_coupling_eV": 0.94, "r²SCAN_gap_with_the_coupling_eV": 0.93, "valence_top_at": "Γ", "conduction_bottom_at": "Γ", "valence_spin_splitting_meV": 0, "valence_spin_splitting_coefficient_α_eV_Å": 0, "conduction_spin_splitting_meV": 0, "conduction_spin_splitting_coefficient_α_eV_Å": 0}, "structure": {"cell": {"a": 11.266, "b": 6.591, "c": 4.344}, "sites": [["Li", "4c", 0, 0.1316, 0.25], ["Hf", "8g", 0.1595, 0.6762, 0.25], ["N", "4c", 0, 0.8105, 0.25], ["N", "8g", 0.1831, 0.3524, 0.25]], "relaxed_in": "r²SCAN", "starting_structure": "a calculated one from the Materials Project"}, "ground_state": {"method": "r²SCAN", "program": "dft", "energy_above_hull_meV_per_atom": 116, "magnetic_order": "none"}, "notes_on_the_results": {"notes": ["Without the coupling, neither edge is a threefold level that lies clear of the other bands, so no split-off energy is given.", "The remaining notes are on the crystal's structure and ground state.", "The crystal lies 116 meV per atom above another structure of this formula, one built by analogy with a form of LiPu₂N₃, in space group Immm.", "At its size, the gap in r²SCAN is typically 20 to 40% too narrow, by our tests, and can be under half the real one."]}, "run_times": {"this_property": ["r²SCAN+SOC single point with band energies (12 atoms, 96 k-points, with a search for the band edges over many further k-points): 13 s on 16 vCPUs (Intel Xeon)."]}}